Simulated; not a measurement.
{"formula": "Au4Bi3Sb", "space_group": "Pm-3m", "property": "Mössbauer parameters", "of": {"nucleus": "121Sb"}, "method": {"name": "r²SCAN+rVV10", "program": "dft", "known_error": "In our tests its isomer shifts missed 16 measured ones by 0.5 mm/s on average, and its quadrupole couplings missed 83 measured ones of various elements, three of them Sb's, by 10% in the median."}, "notes": ["The parameters are for atoms at rest. Velocities are for the γ ray of 37.13 keV.", "The isomer shift is against InSb, from the density at the nucleus by a straight line that is fitted to the measured shifts of 16 sites. In our tests that line put InSb itself at +0.47 mm/s, and not at zero. How well it ranks similar crystals hasn't been tested.", "The values leave out spin–orbit coupling."], "values": {"sites": {"Sb": {"isomer_shift_mm_per_s": -2.27, "quadrupole_coupling_mm_per_s": 0}}}, "structure": {"cell": {"a": 5.807}, "sites": [["Au", "1a", 0, 0, 0], ["Au", "3c", 0, 0.5, 0.5], ["Bi", "3d", 0.5, 0, 0], ["Sb", "1b", 0.5, 0.5, 0.5]], "relaxed_in": "r²SCAN+rVV10", "starting_structure": "a calculated one from the Alexandria database"}, "ground_state": {"method": "r²SCAN+rVV10", "program": "dft", "energy_above_hull_meV_per_atom": 44, "magnetic_order": "none"}, "notes_on_the_results": {"notes": ["By Löwdin's projections, Sb's valence shell holds 1.88 s and 3.43 p electrons. These counts move charge from anions to cations, so they compare only between sites with like neighbours, and to about 0.03 electron. In a few test crystals an s electron was worth about −19 mm/s of shift, and a p electron +1."]}, "run_times": {"this_property": ["r²SCAN+rVV10 single point with electric field gradients (8 atoms, 2,048 k-points): 9 s on 16 vCPUs (AMD EPYC).", "r²SCAN+rVV10 single point with electric field gradients (8 atoms, 11×11×11 k-mesh): 16 s on 4 vCPUs (AMD EPYC).", "r²SCAN+rVV10 single point (8 atoms, 500 k-points): 14 s on 4 vCPUs (AMD EPYC).", "Together these used 4.4 vCPU-minutes."]}}